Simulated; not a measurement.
{"formula": "ErB2C2", "space_group": "P4/mbm", "property": "Raman spectrum", "method": {"name": "harmonic modes at Γ, from force constants by perturbation theory in r²SCAN", "program": "Our DFT code, with our own scripts for the modes and their symmetries", "known_error": "In our tests on 8 metals, half of 23 measured Raman lines were met within 2.1%, but three were 13 to 15% off."}, "notes": ["Only a few kinds of bond are examined in naming a mode's motion, so it may also stretch others.", "The lines' areas aren't calculated.", "The k-points can move a metal's low modes far: in our tests a denser mesh raised one by half in one metal, and made a large imaginary one real in another.", "Our tests of these vibrations against measurement had no crystal with a partly filled 4f shell in the core.", "The remaining notes are on the crystal's structure and ground state.", "Er is calculated as trivalent, with its 4f electrons held in the core, so their moment and levels are left out. Its PAW file is pslibrary's, regenerated with an added f projector that was set by agreement with VASP."], "caution": "Some of these results are doubtful; see the notes after them.", "values": {"lines_allowed_by_symmetry": 8, "strongest_line_cm-1": null, "strongest_line_percent_of_area": null, "strongest_line_efficiency_1e-9_per_cm_per_sr": null, "total_efficiency_1e-9_per_cm_per_sr": null, "lines": [{"frequency_cm-1": 370, "symmetry": "B1g", "kinetic_energy_and_motion": "C 66%, B 34%"}, {"frequency_cm-1": 404, "symmetry": "Eg", "kinetic_energy_and_motion": "C 90%"}, {"frequency_cm-1": 477, "symmetry": "Eg", "kinetic_energy_and_motion": "B 90%"}, {"frequency_cm-1": 627, "symmetry": "A1g", "kinetic_energy_and_motion": "B 55%, C 45%"}, {"frequency_cm-1": 924, "symmetry": "B1g", "kinetic_energy_and_motion": "B 66%, C 34%; stretches B–C"}, {"frequency_cm-1": 970, "symmetry": "B2g", "kinetic_energy_and_motion": "B 73%, C 27%; stretches B–C"}, {"frequency_cm-1": 1186, "symmetry": "B2g", "kinetic_energy_and_motion": "C 73%, B 27%; stretches B–C"}, {"frequency_cm-1": 1356, "symmetry": "A1g", "kinetic_energy_and_motion": "C 55%, B 45%; stretches B–C"}], "optical_modes_by_where_symmetry_allows_them": {"Raman": "2A1g + 2B1g + 2B2g + 2Eg", "infrared": "2A2u + 5Eu", "neither Raman nor infrared": "A1u + 2A2g + 2B1u"}}, "structure": {"cell": {"a": 5.317, "c": 3.503}, "sites": [["Er", "2a", 0, 0, 0], ["B", "4h", 0.136, 0.636, 0.5], ["C", "4h", 0.3375, 0.8375, 0.5]], "relaxed_in": "r²SCAN", "starting_structure": "a measured one from the Crystallography Open Database"}, "ground_state": {"method": "r²SCAN", "program": "our DFT code", "energy_above_hull_meV_per_atom": 0, "magnetic_order_without_4f_moments": "none"}, "notes_on_the_results": {"notes": ["In r²SCAN the crystal has no gap, so any laser would be in resonance.", "A separate calculation of its harmonic spectrum, by frozen waves, found no imaginary mode at its own wavevectors."]}, "run_times": {"this_property": ["Our DFT code, r²SCAN DFPT Γ-point phonons with their ground state (10 atoms, 882 k-points): 2.9 min on 16 vCPUs (Intel Xeon)."]}}